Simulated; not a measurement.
{"formula": "RbSn2(PO4)3", "space_group": "R-3", "property": "point defect", "of": {"defect": "Sn vacancy", "site": ["Sn", "6c", 0, 0, 0.3443]}, "method": {"name": "r²SCAN supercell at one k-point, searched from several starting structures in PBEsol, corrected for its size, and set against HSE06's band edges", "program": "VASP 6.6.1, with our DFT code for the band edges and the permittivity, and pydefect 0.10.1 for the correction", "known_error": "This sort of defect wasn't checked systematically, but donors' levels deeper than 0.1 eV were 0.4 eV from measured ones on average, and anion vacancies' 0.6 eV, and localised holes were up to 0.8 eV too deep; formation energies were 0.5 eV off for Schottky and Frenkel pairs, nearly all in halides, and a like calculation of neutral oxygen vacancies was 0.8 eV off."}, "notes": ["The remaining notes are on the crystal's structure and ground state.", "The gap in r²SCAN is typically 20 to 30% too narrow, by our tests."], "caution": "Some of these results are doubtful; see the notes after them.", "values": {"host_band_gap_eV": 5.7, "stable_charges": null, "transition_levels": [{"charges": "-1/-3", "above_valence_band_eV": null, "below_conduction_band_eV": null}, {"charges": "-3/-4", "above_valence_band_eV": 4.5, "below_conduction_band_eV": 1.2, "kind": "hole localised at the defect"}], "formation_energy_with_fermi_level_at_valence_band_top_eV": {"+1": 6.75, "0": 8.6, "-1": null, "-2": 13.98, "-3": 16.29, "-4": 20.79}, "formation_energy_with_fermi_level_in_mid_gap_eV": 7.73, "growth_for_these_energies": {"favours_the_defect": "most", "chemical_potentials_from_elements_at_0_K_eV": {"Sn": -4.33}, "in_equilibrium_with": ["O₂ gas at 1000 K and 1 bar", "solid SnP₂O₇ from the Materials Project", "solid Rb₂SnP₄O₁₃ (structure by analogy)"]}, "opposite_growth": {"chemical_potentials_from_elements_at_0_K_eV": {"Sn": -0.21}, "in_equilibrium_with": ["solid RbSn₄(PO₄)₃ (structure by analogy)"], "adds_to_formation_energy_eV": 4.11}, "unpaired_electrons": {"-3": 1, "-4": 0}}, "structure": {"cell": {"a": 8.332, "c": 24.115}, "sites": [["Rb", "3a", 0, 0, 0], ["Rb", "3b", 0, 0, 0.5], ["Sn", "6c", 0, 0, 0.1493], ["Sn", "6c", 0, 0, 0.3443], ["P", "18f", 0.0017, 0.2894, 0.2505], ["O", "18f", 0.0299, 0.8265, 0.0955], ["O", "18f", 0.0392, 0.2174, 0.1965], ["O", "18f", 0.0743, 0.8557, 0.3964], ["O", "18f", 0.0896, 0.8593, 0.7042]], "relaxed_in": "r²SCAN", "starting_structure": "a measured one from the Crystallography Open Database"}, "ground_state": {"method": "r²SCAN", "program": "our DFT code", "energy_above_hull_meV_per_atom": 0, "magnetic_order": "none"}, "notes_on_the_results": {"notes": ["Charges from +4 to −4 were calculated, in a supercell of 108 atoms whose images lie 9.4 Å apart. There, at one mean-value k-point, away from Γ, VASP relaxed 77 defect structures with PBEsol, and then, with r²SCAN, the best at each charge that the defect held. A relaxation stops, often at its first step in the second functional, once it is predicted to gain under 4 meV more in the first or 8 meV in the second, and that gain is counted. One that runs out of steps may have up to 50 meV left. The size correction (after Kumagai and Oba) uses a static permittivity of 6.7. Of two sites it is on the one that is lowest at a charge of −4, by 0.28 eV in PBEsol. Its other charges were started only there, and on another site its levels may differ.", "Aligned by the mean electrostatic potential, HSE06's valence-band top lies 0.86 eV below r²SCAN's, and its conduction-band bottom 0.28 eV above r²SCAN's, whose gap is 4.56 eV with the supercell's settings. These values leave out spin–orbit coupling, which hardly changes the ground state's gap. Unless it is said below, a deep level stays put while those edges move, so its depth changes by that edge's shift.", "The level (−1/−3) isn't settled: at a charge of −1, its hole might trap itself in so polar a crystal, and no distortion that would trap it was calculated. At the level (−3/−4) the hole is localised on a single O (one with 1 P and 1 Rb neighbours). Its energy is taken from the orbital that it empties, in the distorted cell with that orbital filled, since r²SCAN would spread it out, and moves with the valence-band top from r²SCAN to HSE06.", "At a charge of −4, one O atom nearby moves 1.1 Å, and then has 1 P at 1.55 Å and 1 Sn at 1.98 Å, while 3 other O atoms move 0.7 to 0.9 Å away from the site. At a charge of 0, with two unpaired electrons and 56% of the atoms' spin on one O, one O atom nearby moves 2.3 Å towards the site, and then has 1 P at 1.47 Å, while one other O atom moves 2.2 Å, and two O have formed a bond of 1.34 Å. At a charge of +1, with one unpaired electron and 53% of the atoms' spin on one O, one O atom nearby moves 1.9 Å towards the site, and then has 1 P at 1.47 Å, while one other O atom moves 1.9 Å, and 3 atoms have between them formed 2 O–O bonds of 1.48 Å. At a charge of −3 the defect has the localised hole. 79% of its orbital is on one O, with 13% on another O nearby. The first O's bond to P, of 1.47 Å, lengthens by 0.09 Å, and its bond to Rb, of 2.85 Å, lengthens by 0.19 Å. Farther out, one O at 2.51 Å moves most, by 0.24 Å.", "At a charge of −2 it or the atoms near it can rearrange, but the best such structure that was found misses being stable by 0.25 eV where it comes nearest: one O atom nearby moves 1.2 Å, and then has 1 O at 1.50 Å and 1 P at 1.64 Å, while 4 other O atoms move 0.6 to 0.7 Å.", "The following capture's numbers are only for information, and aren't settled, since it isn't known whether both of its states are stable. At a charge of +1 the defect can capture an electron from the conduction-band bottom, which frees 3.86 eV. The atoms then move, by 7.9 amu^½ Å in mass-weighted distance, and give 3.38 eV to phonons, so the emission peaks at 0.48 eV. Of that relaxation, 0.32 eV is the correction for the cell's size, mostly for the ions' polarisation beyond it. The motion and its forces are only those within the cell. By the forces that set off that motion, the phonons' mean energy is 65 meV, and so the Huang–Rhys factor is 52. That makes the band 1.10 eV wide at half its height in the cold, and 1.20 eV at 300 K. The two states' parabolas cross 0.02 eV up, which is the classical barrier to capture without light. Any error in HSE06's gap passes into these energies.", "At a charge of +2, 0, −1 and −2 at least one starting structure didn't settle, or rearranged the whole cell, and is left out. At a charge of −2 or above, the vacancy's holes can bond the anions around it in many ways. So further starting structures brought those anions together, or moved one towards the empty site. The most promising new structures, if any, were also relaxed in r²SCAN, and count where it finds them clearly lower. A still lower one isn't ruled out.", "These further numbers aren't settled. States at a charge of +3 and −1 aren't counted, since this method can't put a further, loosely held hole on the same footing as the trapped first one. If they are counted, then by r²SCAN's own states, at +4, +3, +2, +1, 0, −1, −2, −3 and −4, without the trapped one, (+3/+1) lies 0.95 eV above the valence-band top, (0/−1) lies 2.69 eV above the valence-band top and (−1/−2) lies 2.70 eV above the valence-band top.", "By this method a hole also traps itself in the perfect crystal, by 0.92 eV, so no more than the rest of its depth binds it to the defect. Whether a charge more positive than −1 is stable isn't known, since that turns on an energy that this method can't give.", "These numbers aren't settled, and are only for information. The charges that came out stable are +1, 0, −3 and −4. With the Fermi level at the valence-band top, the formation energy came out at 13.73 eV or less at a charge of −1. A bound isn't a run's energy, but that of the next charge with a weakly bound carrier added. Counted from the valence-band top, the runs put the level (+1/0) at 1.84 eV and the level (0/−3) at 2.56 eV.", "O₂ is taken as no richer than at 1000 K and 1 bar, and all else is at 0 K. With the Fermi level less than 0.50 eV below the conduction-band bottom its energy is below zero, so it would form until it had pushed the Fermi level back.", "The size correction reaches 4.8 eV, so the energy at a charge of −4 is less sure. Each charge's spin was chosen at a k-point that splits degenerate levels, and in PBEsol unless another came close there, so a higher one may be the true one. Only the nearest neighbours are listed, so longer bonds may be left out. HSE06 often makes so wide a gap too narrow, by a few tenths of an eV or, in the widest, by over 2 eV, so levels may lie further from one edge or both than is given, and one just inside the true gap may be missed. The edges' error also passes into the formation energies of charged states, and of those with a shallow or localised carrier."]}, "run_times": {"this_property": ["Our DFT code, r²SCAN single point (36 atoms, 25 k-points): 11 s on 4 vCPUs (AMD EPYC).", "Our DFT code, HSE06 single point (36 atoms, 16 k-points): 59 s on 16 vCPUs (AMD EPYC).", "Our DFT code, r²SCAN single point with band energies (36 atoms, 50 k-points, bands at 4 k-points): 9 s on 16 vCPUs (AMD EPYC).", "Our DFT code, r²SCAN DFPT Γ-point phonons, permittivity and Born charges with their ground state (36 atoms, 25 k-points, further k-points of its own for the field's response): 83 s on 16 vCPUs (AMD EPYC).", "pydefect, finite-size charge corrections, 89 runs: 2 to 5 s each on 4 vCPUs, summing to 4.4 min.", "Its runs, timed or not, include those on the perfect crystal, and any on an element, but not those behind its hull of competing phases."]}}